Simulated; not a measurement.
{"formula": "Ce3Al", "space_group": "P6_3/mmc", "property": "relaxed structure and ground state", "method": {"name": "r²SCAN", "program": "dft", "in_general": "The crystal is relaxed with density functional theory in a plane-wave PAW code, using r²SCAN, a meta-GGA functional, with spin. DFT starts from a learned potential's guess (PET-MAD or PET-OMat) where that lies near the starting structure, and from the starting structure too where the guess goes far. A few collinear magnetic orders are tried wherever a moment survives, and the relaxation keeps the starting symmetry unless such an order lowers it. All this is at 0 K, for perfectly ordered crystals, without zero-point energy, spin–orbit coupling, a Hubbard U or long-range dispersion forces."}, "notes": ["r²SCAN leaves the 4f electron of trivalent Ce at the Fermi level, which can make an insulator a metal. A partly filled 4f shell has several states in r²SCAN, and a calculation can end in one that is up to 0.1 eV per atom above the lowest."], "values": {"volume_Å3_per_atom": 26.43, "density_g_per_cm3": 7.03, "formation_energy_eV_per_atom": -0.212, "cohesive_energy_eV_per_atom": 4.09, "band_gap_eV": 0.0, "magnetic_order": "antiferromagnetic", "net_spin_moment_μB_per_formula_unit": 0.0, "largest_atomic_spin_moment_μB": 0.79}, "structure": {"cell": {"a": 6.764, "c": 5.335}, "sites": [["Ce", "6h", 0.8164, 0.6328, 0.25], ["Al", "2c", "1/3", "2/3", 0.25]], "relaxed_in": "r²SCAN", "starting_structure": "a measured one from the Crystallography Open Database", "before_relaxation": {"space_group": "P6_3/mmc", "cell": {"a": 7.043, "c": 5.451}, "sites": [["Ce", "6h", 0.8238, 0.6476, 0.25], ["Al", "2c", "1/3", "2/3", 0.25]]}}, "measured": ["Measured at an unlisted temperature: a = 7.043 Å and c = 5.451 Å (Havinga, Journal of the Less-Common Metals 41, 241, 1975; COD 1540060). The relaxed volume is 9.7% smaller. In the measured cell, the relaxed fractional coordinates put every atom within 0.09 Å of its measured place."], "notes_on_the_results": {"notes": ["Relaxed Ce₃Al: space group P6_3/mmc, 8 atoms in the primitive cell, 26.43 Å³ per atom, 7.03 g/cm³", "Neighbours: Ce has 8 Ce (2 at 3.04, 4 at 3.43 and 2 at 3.73 Å) and 4 Al (2 at 3.19 and 2 at 3.39 Å) [anticuboctahedron]. Al has 12 Ce (6 at 3.19 and 6 at 3.39 Å) [anticuboctahedron].", "DFT ends in this structure both from the starting structure and from a learned potential's guess.", "Formation energy: −0.212 eV per atom, from fcc Ce (space group Fm-3m) and fcc Al (space group Fm-3m).", "Magnetism: undecided, since the lowest states are too close to rank with confidence. One has a net moment of 3.2 μB per formula unit, and the results here are for another, which is antiferromagnetic, with no net moment. Spins are parallel out to 3.04 Å, and opposed in half of the Ce–Ce pairs at 3.43 Å and in none at 3.73 Å. The spins form (001) layers 2.7 Å apart, two up and two down. The moments within atomic spheres, whose radii are about 0.4 of each atom's shortest bond and so grow with it, are Ce ±0.79 μB.", "This is the lowest state found from 15 collinear starts. On the structure relaxed from parallel spins, rougher runs with fewer k-points give the states these energies in meV per Ce, by the share of Ce–Ce pairs that are opposed: parallel, 0; this order (none at 3.08 Å, half at 3.41 Å and none at 3.68 Å), +0.8; none at 3.08 Å, half at 3.41 Å and 2/3 at 3.68 Å, +3.4; none at 3.08 Å, 1/3 at 3.41 Å and 2/3 at 3.68 Å, +11.6. With each relaxed and with the full k-points, this state lies 1.1 meV per Ce below parallel spins. The list leaves out further states, from +12.4 up.", "Band gap (r²SCAN): none, so it is a metal. The density of states at the Fermi level, averaged over about 0.1 eV, is 1.79 per eV per atom."]}, "run_times": {"this_calculation": ["r²SCAN single point, 23 runs: from 10 s (8 atoms, 189 k-points, light settings) to 7.0 min (16 atoms, 126 k-points, spin-polarised, light settings) on 4 vCPUs, summing to 53 min.", "r²SCAN single point (16 atoms, 144 k-points, spin-polarised, light settings): 52 s on 16 vCPUs (AMD EPYC).", "r²SCAN relaxation (8 atoms, 252 k-points, spin-polarised, 7 steps): 2.9 min on 16 vCPUs (Intel Xeon).", "r²SCAN relaxation, 3 runs (spin-polarised): from 61 s (8 atoms, 80 k-points, 5 steps) to 6.3 min (16 atoms, 144 k-points, 6 steps) on 4 vCPUs, summing to 9.1 min.", "r²SCAN single point with band energies (16 atoms, 320 k-points, bands at 82 k-points, spin-polarised): 9.8 min on 4 vCPUs (Intel Xeon 6975P-C).", "Together these used 5.8 vCPU-hours."]}}